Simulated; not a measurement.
{"formula": "TlMgF3", "space_group": "Pm-3m", "property": "elastic stiffness", "method": {"name": "r²SCAN, from the stresses under strains of about 1% with the atoms relaxed, at 0 K", "program": "dft", "known_error": "In our tests of r²SCAN on semiconductors and insulators without moments, the bulk modulus was typically 6% from the measured one (167 crystals), and the shear modulus 4%, mostly too high (57)."}, "notes": ["The constants are the independent ones, in Voigt's notation.", "The first three moduli are a polycrystal's, as Hill's means of Reuss's and Voigt's bounds, and they give the sound speeds and the Debye temperature. The hydrostatic bulk modulus is a single crystal's, in the limit of zero pressure. The minimum conductivity is Cahill's estimate of what vibrations alone would carry in the same solid fully disordered, at high temperature, and isn't the crystal's.", "An elastically stable crystal can still have unstable vibrations.", "The values leave out spin–orbit coupling.", "The remaining notes are on the crystal's structure and ground state.", "Without spin–orbit coupling, the gap in r²SCAN of a halide of Tl or Pb is typically about 10% too narrow.", "With spin–orbit coupling a gap in r²SCAN is usually too narrow, so it needn't be nearer the real one than the gap without."], "structure": {"cell": {"a": 4.08}, "sites": [["Tl", "1a", 0, 0, 0], ["Mg", "1b", 0.5, 0.5, 0.5], ["F", "3c", 0, 0.5, 0.5]], "relaxed_in": "r²SCAN", "starting_structure": "a calculated one from the Materials Project"}, "values": {"bulk_modulus_GPa": 80.4, "shear_modulus_GPa": 42.3, "young_modulus_GPa": 108, "poisson_ratio": 0.28, "elastically_stable": true, "elastic_constants_GPa": {"C11": 128, "C12": 56.6, "C44": 47.3}, "density_g_per_cm3": 6.98, "hydrostatic_bulk_modulus_GPa": 80.4, "bulk_modulus_bounds_GPa": [80.4, 80.4], "shear_modulus_bounds_GPa": [41.8, 42.7], "universal_anisotropy_index": 0.1, "bulk_over_shear_modulus": 1.9, "young_moduli_along_x_y_z_GPa": [93.3, 93.3, 93.3], "linear_compressibilities_along_x_y_z_per_TPa": [4.15, 4.15, 4.15], "longitudinal_sound_speed_km_per_s": 4.42, "transverse_sound_speed_km_per_s": 2.46, "mean_sound_speed_km_per_s": 2.74, "debye_temperature_K": 342, "minimum_lattice_thermal_conductivity_W_per_m_K": 0.91}, "ground_state": {"method": "r²SCAN", "program": "dft", "energy_above_hull_meV_per_atom": 0, "magnetic_order": "none"}, "run_times": {"this_property": ["r²SCAN relaxation in a fixed cell for the elastic constants, 2 runs (5 atoms, 256 k-points, 1 step): 5 to 6 s each on 4 vCPUs (Intel Xeon 6975P-C)."]}}